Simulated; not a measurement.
{"formula": "MgRh3Ga2", "space_group": "P-3m1", "property": "optical response and colour of a metal", "method": {"name": "r²SCAN", "program": "our DFT code", "known_error": "In our tests on 21 metals, its reflectance near 633 nm missed the measured one by 4 percentage points in the median, but by 19 to 28 in copper, TiN and AuAl₂, and in an earlier test by 38 in VN."}, "notes": ["The spectrum is that of independent particles, without local fields or spin–orbit coupling. The free electrons' damping isn't calculated, but taken as 0.1 eV. The transitions between bands are smeared by 0.1 eV, and their lifetimes, which would smooth peaks and dips, are left out.", "A reflectance is a flat surface's at normal incidence, and the colour is that of its mirror reflection in daylight. They and ε are means over polarisations. The film is free-standing and has that mean ε, and the sunlight is AM1.5G. The sphere is far smaller than the wavelength, and a value for a range is a mean over photon energy.", "The lowest plasmon is taken as the first energy at which ε₁ rises through zero with an ε₂ under 2, or under 5 if that zero is sharp. The strongest peak of energy loss can lie far higher. Over 8 eV ε₁ often grazes zero, so the plasmon can be many eV wide, and another zero could have counted. Its energy hasn't been tested against measurement."], "structure": {"cell": {"a": 4.27, "c": 5.216}, "sites": [["Mg", "1a", 0, 0, 0], ["Rh", "1b", 0, 0, 0.5], ["Rh", "2d", "1/3", "2/3", 0.1818], ["Ga", "2d", "1/3", "2/3", 0.6812]], "relaxed_in": "r²SCAN", "starting_structure": "a guess, made by putting other elements into another crystal's structure, and relaxing or resizing it with learned potentials"}, "values": {"unscreened_plasma_energy_of_free_electrons_eV": 4.74, "least_unscreened_plasma_energy_over_polarisations_eV": 3.74, "polarisation_of_plasmon_and_onset": "across c", "lowest_plasmon_eV": 18.88, "interband_onset_eV": null, "reflectance_percent": {"450 nm": 50, "550 nm": 49, "633 nm": 50, "650 nm": 51}, "permittivity_at_633_nm": {"ε1": 0.83, "ε2": 17}, "interband_ε2": {"0.5 eV": 36, "0.75 eV": 24, "1 eV": 20, "1.25 eV": 20, "1.5 eV": 22, "2 eV": 17, "3 eV": 12, "5 eV": 5.5}, "colour_CIELAB": {"L*": 76, "a*": 0, "b*": 0, "C*": 0}, "sunlight_absorbed_by_an_opaque_piece_percent": 45, "daylight_through_a_10_nm_film_percent": 27, "width_of_hyperbolic_range_eV": 0.0, "absorption_of_a_small_sphere_in_water_um2_per_um3": {"400 to 700 nm": 16, "700 to 1350 nm": 6.4}, "mean_interband_ε2_from_800_to_2500_nm": 23}, "ground_state": {"method": "r²SCAN", "program": "our DFT code", "energy_above_hull_meV_per_atom": 0, "magnetic_order": "none"}, "repeats": [{"of": "a metal's optical spectrum", "report": ["Where the record gives no value, any figure that this repeat has for it isn't a value either.", "Optical spectrum by independent particles, in VASP with r²SCAN, on the structure that r²SCAN relaxed in our DFT code, without local fields or spin–orbit coupling. It takes from our DFT code what the highest bands add to ε₁. The free electrons' damping isn't calculated, but taken as 0.1 eV. VASP smears the transitions by 0.23 eV, against 0.1 in our DFT code, so more of the lowest ones' absorption can show at 0.5 eV.", "The free electrons' plasma energy is 4.79 eV (5.2 across c and 3.8 along c). The plasmon is given for light polarised across c, where the crystal conducts best. That polarisation's ε₁ first rises through zero at 1.13 eV, but with an ε₂ of 20 that is too damped to count as a plasmon. The lowest zero that is sharp, or has little loss, is the plasmon at 18.94 eV.", "The transitions between bands give a mean ε₂ of 32 at 0.5 eV, 19 at 1 eV, 17 at 2 eV, 13 at 3 eV and 5.6 at 5 eV. Up to 8 eV, it has peaks of 35 at 0.4 eV and 8.6 at 5.9 eV. For light polarised across c, their ε₂ is already over 1 at 0.3 eV, the lowest energy that is looked at, so no onset is given. A clear window, in which it stays under 1 just above the plasmon, is looked for only where the plasmon lies under 5 eV.", "At 633 nm (1.96 eV) the mean ε is 1.1 + 18i, which carries no surface plasmon at this wavelength, so that the quality −ε₁/ε₂ counts as 0, and a flat surface reflects 51%, as a mean over polarisations. By axis, ε is 1.7 + 17i across c and −0.11 + 19i along c. By axis it reflects 49% across c and 53% along c, a contrast of 3 points by the unrounded values.", "It reflects 49% at 450 nm, 49% at 550 nm and 51% at 650 nm. In daylight that is a lightness L* of 76, with a* = 0 (red is positive and green negative) and b* = 0 (yellow is positive and blue negative), for a chroma of 1.", "An opaque piece absorbs 45% of sunlight (AM1.5G), and a free film 10 nm thick, with its ε averaged over directions, would pass 27% of daylight.", "A sphere of it in water, far smaller than the wavelength, has a cross-section for absorption, in μm² for each μm³, of 16 from 400 to 700 nm and 6.5 from 700 to 1350 nm, as means over photon energy. Between 0.5 and 5 eV its most prominent peak is at 4.42 eV, where it is 57 and ε is −0.06 + 5.9i for the polarisation that absorbs most. The sphere's plasmon needs ε₁ near −3.5 and a small ε₂.", "From 800 to 2500 nm the transitions between bands give a mean ε₂ of 22. Within that range their ε₂ is 32 at 0.5 eV, 24 at 0.75 eV, 19 at 1 eV, 21 at 1.25 eV and 21 at 1.5 eV.", "From 1.93 eV to 2.61 eV, ε₁ is negative for one polarisation and positive for another, and that is the widest of several such stretches. But to count as hyperbolic it has to be larger in size than ε₂ in both, and no such range is 0.05 eV wide. Within that stretch it comes nearest at 2.20 eV, where ε is 2.4 + 17i across c and −0.48 + 16i along c.", "These values are from the mean of the spectra on several k-meshes, whose plasma energies are 4.7, 4.7 and 5.0 eV."]}], "notes_on_the_results": {"notes": ["The free electrons' plasma energy is 4.74 eV (5.2 across c and 3.7 along c). The plasmon is given for light polarised across c, where the crystal conducts best. That polarisation's ε₁ first rises through zero at 1.12 eV, but with an ε₂ of 21 that is too damped to count as a plasmon. The lowest zero that is sharp, or has little loss, is the plasmon at 18.88 eV.", "Up to 8 eV, the mean ε₂ of the transitions between bands has local peaks of 38 at 0.4 eV and 9.5 at 5.9 eV. For light polarised across c, the ε₂ of the transitions between bands is already over 1 at 0.3 eV, the lowest energy that is looked at, so no onset is given. A clear window, in which it stays under 1 just above the plasmon, is looked for only where the plasmon lies under 5 eV.", "At 633 nm, by axis, ε is 1.5 + 17i across c and −0.46 + 18i along c. Depending on the polarisation, it reflects 49% across c and 53% along c, a contrast of 3 points by the unrounded values.", "Between 0.5 and 5 eV, a small sphere of it in water absorbs with its most prominent peak at 4.40 eV, where its cross-section for each volume is 59 μm² per μm³ and ε is −0.20 + 5.9i for the polarisation that absorbs most. The sphere's plasmon needs ε₁ near −3.5 and a small ε₂.", "From 1.67 eV to 2.61 eV, ε₁ is negative for one polarisation and positive for another, and that is the widest of several such stretches. But to count as hyperbolic it has to be larger in size than ε₂ in both, and no such range is 0.05 eV wide. Within that stretch it comes nearest at 2.49 eV, where ε is 1.1 + 17i across c and −0.91 + 15i along c."]}, "run_times": {"this_property": ["Our DFT code, r²SCAN single point with independent-particle optics (6 atoms, 900 k-points, 86 bands, k·p interpolation between the k-points): 71 s on 4 vCPUs (AMD EPYC)."]}}